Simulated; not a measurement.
{"formula": "BaMg2Pd2Ga2", "space_group": "R-3m", "property": "orbital make-up of the electronic states", "method": {"name": "r²SCAN, with Löwdin's projections of the states", "program": "our DFT code", "known_error": "In our tests on 61 crystals, our DFT code and VASP agreed within 0.05 eV on a centre and 1 point on a share nine times in ten, but another choice of orbitals often changes a share by 10 to 60% of itself, and typically moves a centre by 0.1 eV, or by 0.3 for an early metal's d and 0.7 for a metal's p."}, "notes": ["Our DFT code projects the states on free atoms' orbitals, made orthogonal by Löwdin's method, and our own script averages over energy, so counts and shares are approximate.", "A shell's centre is the mean energy of the middle 80% of its filled states, over all its element's atoms, and its marks are the means around their 10% and 90% points. Its count includes its share of the bonds, so a formally empty shell has one too.", "Energies are from the Fermi level, and states are counted down to −12 eV, or −17 for Ba 5p, Ga 4s and Ga 4p. A shell may have gaps between its marks, so its centre is a mean and needn't be a level. Weight in a distant band can pull a mark far out, and the centre too.", "Densities of states are of both spins, and are converged to about 5%, except beside narrow peaks and in dips. Those at the Fermi level are averaged over about 0.1 eV, so beside a steep edge they take in its tail.", "The rest of the states lies in shells that aren't named, such as most elements' outer s, or in no orbital, as between the atoms. Most metals' empty p shells aren't projected on, so their neighbours' counts and shares take in part of that weight.", "The empty d shell of Ba is projected on for the shares, and not for the counts.", "The d shell of Ba is wide enough to take in part of the neighbours' states, so its weight at the Fermi level can be too high.", "These states are calculated without spin–orbit coupling, which would split Ba 5p."], "caution": "The crystal's structure or ground state is in some doubt; see the notes after the results.", "structure": {"cell": {"a": 4.43, "c": 26.748}, "sites": [["Ba", "3a", 0, 0, 0], ["Mg", "6c", 0, 0, 0.1388], ["Pd", "6c", 0, 0, 0.4442], ["Ga", "6c", 0, 0, 0.2455]], "relaxed_in": "r²SCAN", "starting_structure": "a calculated one from the Alexandria database"}, "values": {"filled_shells": {"Ba 5p": {"electrons_per_atom": 6.0, "centre_eV": -13.79, "lower_mark_eV": -14.0, "upper_mark_eV": -13.6}, "Pd 4d": {"electrons_per_atom": 9.5, "centre_eV": -3.16, "lower_mark_eV": -4.2, "upper_mark_eV": -2.0}, "Ga 4s": {"electrons_per_atom": 1.5, "centre_eV": -6.14, "lower_mark_eV": -7.8, "upper_mark_eV": -1.9}, "Ga 4p": {"electrons_per_atom": 2.8, "centre_eV": -2.13, "lower_mark_eV": -5.0, "upper_mark_eV": -0.2}}, "states_at_the_fermi_level_per_eV_per_atom": 0.55, "mean_states_per_eV_per_atom_in_ranges_from_the_fermi_level": {"−1.5 to 0 eV": 0.45, "−0.3 to 0 eV": 0.59, "0 to 0.3 eV": 0.56, "0 to 1.5 eV": 0.43}, "shares_at_the_fermi_level_percent": {"Ga 4p": 49, "Ba 5d": 19, "Pd 4d": 15, "Ga 4s": 2, "the rest": 15}, "states_at_the_fermi_level_per_eV_per_atom_of_its_element": {"Ba 5d": 0.75, "Pd 4d": 0.29, "Ga 4s": 0.046, "Ga 4p": 0.94}}, "ground_state": {"method": "r²SCAN", "program": "our DFT code", "energy_above_hull_meV_per_atom": 105, "magnetic_order": "ferromagnetic", "kind_of_order_is_decided_in_this_method": false}, "notes_on_the_results": {"notes": ["Within 1.5 eV of the Fermi level the density of states, per eV and atom and averaged over about 0.1 eV, is highest (0.61) at −0.15 eV. Within 1.5 eV of the Fermi level it is lowest (0.31) at the upper end of that range.", "The remaining notes are on the crystal's structure and ground state.", "The magnetic order is undecided, since no order with opposed spins was tried. DFT often gives a metal weak moments that the real one lacks, so this one's may not be real."]}, "run_times": {"this_property": ["Our DFT code, r²SCAN single point with density of states, 4 runs (7 atoms, 17×17×17 k-mesh for the density of states, spin-polarised): from 61 s to 4.0 min (both of those: 14×14×14 k-mesh) on 16 vCPUs, summing to 8.2 min.", "Of these, the runs added for the analysis of the shells (methods run: r²SCAN) used 91 vCPU-minutes.", "Of these, the runs added for the analysis of the Fermi level (methods run: r²SCAN) used 40 vCPU-minutes.", "A calculation may also rest on runs that weren't added for it."]}}